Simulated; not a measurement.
{"title": "Be dissolved in ZrN", "series": ["Be in conducting nitrides, between the sites", "Be in conducting nitrides, on a metal's site", "Be in conducting nitrides, on a non-metal's site", "Guests in ZrN, between the sites", "Guests in ZrN, on the N site", "Guests in ZrN, on the Zr site"], "method": "Plane-wave PAW DFT in our DFT code, in a neutral periodic cell of the ideal crystal, of fixed size, at 0 K, with no zero-point energy or spin–orbit coupling. The learned potential PET-OMat-S 1.0 proposed starting structures, and gives none of the values. r²SCAN relaxed them with quicker settings: a 2×2×2 k-mesh, a smearing of 0.2 eV, coarser grids, larger cores for a host's late metals, and plane waves that fade out around 390 eV. r²SCAN's energies are single points at those structures, on a 6×6×6 mesh (interpolated from a coarser one) with that cutoff at 510 eV and a search for lower electronic and magnetic states, and are extrapolated from a smearing of 0.1 eV to none. PBEsol, RPBE and optB86b-vdW gave single points on the coarse mesh, with spin only where r²SCAN has moments and with those structures stretched to each one's own lattice, and take r²SCAN's correction for the mesh.", "definitions": "A solution energy is that of putting one guest atom in the crystal, and is positive where that costs energy. The guest comes from hexagonal close-packed Be. A removed host atom goes to a reservoir at either of two limits. Each is where the host meets that pure element (hexagonal close-packed Zr; N₂ gas) or, if that comes first, where the other element's vacancies cost nothing. Each method has its own limits, which are named as in r²SCAN. These are outer bounds, which ignore antisites, the host's other compounds and any that the guest would form. A relaxation volume is by how much the defect would swell a free crystal, from the cell's pressure. The strain energy is roughly what that swelling would take off the solution energy, and hasn't been taken off. A route's highest saddle includes the making of any vacancy, and so is its activation energy in equilibrium, along its easiest direction. Routes and sites that aren't listed aren't compared, and may be lower.", "known_errors": "These solution energies haven't been checked against measurements. Interstitials' barriers in compounds haven't been checked against measurements. In compounds, activation energies were on average 51% off the measured ones, and 9 of 10 were too high. That misses our mark for the values. In tests, a final mesh 1.6 times as dense moved 9 solution energies by 0.03 eV on average (0.9% of their size, and 0.06 eV at most). Cells of twice the size moved 15 solution energies by 0.05 eV on average (1.4% of their size, and 0.19 eV at most). VASP in our DFT code's place moved 9 solution energies by 0.01 eV on average (0.3% of their size, and 0.03 eV at most).", "host": {"name": "ZrN", "structure": "rock salt", "space_group": "Fm-3m (225)", "r²SCAN lattice constants, Å": [4.586, 4.586, 4.586], "r²SCAN bulk modulus, GPa": 262, "supercell": "128 sites, at least 12.97 Å from their images", "formation energy, eV per atom": {"r²SCAN": -1.94, "PBEsol": -1.94, "RPBE": -1.54, "optB86b-vdW": -1.95}, "r²SCAN mean Bader charges, e": {"Zr": 1.98, "N": -1.98}, "r²SCAN chemical potentials, in eV from the pure elements'": {"Zr-rich (where N vacancies cost nothing)": {"Zr": -0.4, "N": -3.48}, "N-rich (where Zr vacancies cost nothing)": {"Zr": -2.62, "N": -1.26}}}, "sites": {"on the Zr site": {"solution energy, eV": {"against pure Zr": {"r²SCAN": 2.95, "PBEsol": 3.27, "RPBE": 2.74, "optB86b-vdW": 3.11}, "Zr-rich (where N vacancies cost nothing)": {"r²SCAN": 2.55, "PBEsol": 2.8, "RPBE": 2.29, "optB86b-vdW": 2.72}, "N-rich (where Zr vacancies cost nothing)": {"r²SCAN": 0.33, "PBEsol": -0.17, "RPBE": 0.32, "optB86b-vdW": -0.1}}, "agreement": "r²SCAN, PBEsol, RPBE and optB86b-vdW put its value against pure Zr from 2.74 to 3.27 eV, a spread of 18% of r²SCAN's value.", "in r²SCAN": {"guest's nearest atoms' distances, Å": {"N": [1.77, 1.77, 1.77]}, "guest's Bader charge, e": 1.72, "guest's Bader volume, Å³": 2.0, "guest's moment, μB": 0.0, "relaxation volume, Å³": -3.9, "those distances in the perfect crystal, Å": {"N": [2.29, 2.29, 2.29, 2.29, 2.29, 2.29]}, "guest's distance from the site, Å": 0.79, "largest move of a host atom, Å": 0.18, "strain energy of the fixed cell, eV": 0.01, "atoms around the guest (x y z from it, Å)": "N 0.42 -1.66 -0.42; N -1.66 0.42 -0.42; N 0.42 0.42 1.67; Zr 0.46 -1.86 1.86; Zr -1.86 0.46 1.86; Zr -1.87 -1.86 -0.45; N 0.46 0.46 -2.82; N 2.82 0.47 -0.46; N 0.47 2.82 -0.46; N -1.85 -1.85 1.85; Zr -1.78 2.73 -0.46; Zr 2.73 -1.78 -0.46; Zr 0.46 -1.79 -2.73; Zr -1.79 0.46 -2.73; Zr 2.73 0.46 1.79; Zr 0.46 2.73 1.79"}}, "on the N site": {"solution energy, eV": {"against pure N": {"r²SCAN": 4.81, "PBEsol": 5.07, "RPBE": 4.07, "optB86b-vdW": 4.96}, "Zr-rich (where N vacancies cost nothing)": {"r²SCAN": 1.34, "PBEsol": 1.67, "RPBE": 1.45, "optB86b-vdW": 1.46}, "N-rich (where Zr vacancies cost nothing)": {"r²SCAN": 3.56, "PBEsol": 4.64, "RPBE": 3.42, "optB86b-vdW": 4.28}}, "agreement": "r²SCAN, PBEsol, RPBE and optB86b-vdW put its value against pure N from 4.07 to 5.07 eV, a spread of 21% of r²SCAN's value.", "in r²SCAN": {"guest's nearest atoms' distances, Å": {"Zr": [2.34, 2.34, 2.34, 2.34, 2.34, 2.34]}, "guest's Bader charge, e": -1.28, "guest's Bader volume, Å³": 12.7, "guest's moment, μB": 0.0, "relaxation volume, Å³": 7.3, "those distances in the perfect crystal, Å": {"Zr": [2.29, 2.29, 2.29, 2.29, 2.29, 2.29]}, "guest's distance from the site, Å": 0.0, "largest move of a host atom, Å": 0.05, "strain energy of the fixed cell, eV": 0.03, "atoms around the guest (x y z from it, Å)": "Zr -2.34 0.00 0.00; Zr 0.00 2.34 0.00; Zr 0.00 0.00 -2.34; Zr 0.00 0.00 2.34; Zr 0.00 -2.34 0.00; Zr 2.34 0.00 0.00; N -2.32 2.32 0.00; N 2.32 0.00 -2.32; N 0.00 2.32 -2.32; N 0.00 -2.32 2.32; N -2.32 0.00 2.32; N 2.32 -2.32 0.00; N -2.32 0.00 -2.32; N 2.32 2.32 0.00; N 0.00 2.32 2.32; N 0.00 -2.32 -2.32; N 2.32 0.00 2.32; N -2.32 -2.32 0.00"}}, "added, as an interstitial": {"solution energy, eV": {"r²SCAN": 4.76, "PBEsol": 4.44, "RPBE": 4.42, "optB86b-vdW": 4.45}, "agreement": "r²SCAN, PBEsol, RPBE and optB86b-vdW put it from 4.42 to 4.76 eV, a spread of 7% of r²SCAN's value.", "in r²SCAN": {"form": "The guest lies off the sites, 1.98 Å from the nearest.", "guest's nearest atoms' distances, Å": {"N": [1.78, 1.78, 1.78, 1.78], "Zr": [2.27, 2.27, 2.28, 2.28]}, "guest's Bader charge, e": 1.65, "guest's Bader volume, Å³": 1.4, "guest's moment, μB": 0.0, "relaxation volume, Å³": 7.7, "atoms around the guest (x y z from it, Å)": "N 1.02 1.02 -1.03; N -1.03 1.02 1.02; N 1.02 -1.03 1.02; N -1.03 -1.03 -1.03; Zr 1.31 1.31 1.31; Zr -1.32 1.31 -1.32; Zr -1.32 -1.32 1.31; Zr 1.31 -1.32 -1.32", "strain energy of the fixed cell, eV": 0.03}}}, "compared": {"Zr-rich (where N vacancies cost nothing)": {"lowest of these sites": {"r²SCAN": "N site", "PBEsol": "N site", "RPBE": "N site", "optB86b-vdW": "N site"}, "each route's highest saddle over the guest on its lowest site, or in a pair with a vacancy where that lies lower, eV": {"as an interstitial": {"r²SCAN": 4.85, "PBEsol": 4.35, "RPBE": 4.4, "optB86b-vdW": 4.49}, "by Zr vacancies": {"r²SCAN": 6.49, "PBEsol": 7.34, "RPBE": 5.61, "optB86b-vdW": 7.24}, "by N vacancies": {"r²SCAN": 3.57, "PBEsol": 3.13, "RPBE": 3.22, "optB86b-vdW": 3.26}}, "such a pair's depth under the lowest site, with its vacancy paid for and with no clusters, eV": {"on N sites": {"r²SCAN": 0.19, "PBEsol": 0.21, "RPBE": 0.19, "optB86b-vdW": 0.21}}, "lowest of these routes": {"r²SCAN": "by N vacancies", "PBEsol": "by N vacancies", "RPBE": "by N vacancies", "optB86b-vdW": "by N vacancies"}}, "N-rich (where Zr vacancies cost nothing)": {"lowest of these sites": {"r²SCAN": "Zr site", "PBEsol": "Zr site", "RPBE": "Zr site", "optB86b-vdW": "Zr site"}, "each route's highest saddle over the guest on its lowest site, or in a pair with a vacancy where that lies lower, eV": {"as an interstitial": {"r²SCAN": 6.02, "PBEsol": 6.26, "RPBE": 5.69, "optB86b-vdW": 6.17}, "by Zr vacancies": {"r²SCAN": 3.22, "PBEsol": 3.31, "RPBE": 2.97, "optB86b-vdW": 3.28}, "by N vacancies": {"r²SCAN": 9.17, "PBEsol": 10.98, "RPBE": 8.46, "optB86b-vdW": 10.58}}, "such a pair's depth under the lowest site, with its vacancy paid for and with no clusters, eV": {"on Zr sites": {"r²SCAN": 0.35, "PBEsol": 0.28, "RPBE": 0.36, "optB86b-vdW": 0.32}}, "lowest of these routes": {"r²SCAN": "by Zr vacancies", "PBEsol": "by Zr vacancies", "RPBE": "by Zr vacancies", "optB86b-vdW": "by Zr vacancies"}}}, "run_times": ["r²SCAN relaxation of the perfect supercell, in our DFT code (128 atoms): 57 s on 16 vCPUs (AMD EPYC).", "r²SCAN single points at the full cutoff, on the fine mesh with a search for lower electronic states, and on the coarse mesh, in our DFT code (128 atoms): 1,172 s on 16 vCPUs (Intel Xeon).", "single points in PBEsol, RPBE, optB86b-vdW, in our DFT code (128 atoms): 121 s on 8 vCPUs (AMD EPYC).", "relaxations of a reference crystal or molecule in each functional, in our DFT code, 8 runs (2 atoms): 6 to 15 s each on 8 vCPUs (AMD EPYC).", "a search for single sites' forms with the learned potential PET-OMat-S 1.0, which only proposes structures, 2 runs (128 atoms): 79 to 119 s each on 4 vCPUs (AMD EPYC).", "r²SCAN relaxations of one site, in our DFT code, 2 runs (128 atoms): 102 to 113 s each on 8 vCPUs (AMD EPYC 9755, Intel Xeon 6975P-C).", "r²SCAN single points at the full cutoff, on the fine mesh with a search for lower electronic states, and on the coarse mesh, in our DFT code, 4 runs (128 to 129 atoms): 35 to 44 s each on one H100.", "single points in PBEsol, RPBE, optB86b-vdW, in our DFT code, 3 runs (128 to 129 atoms): 10 to 23 s each on one H100.", "a search for forms and paths with the learned potential PET-OMat-S 1.0, which only proposes structures (129 atoms): 498 s on 8 vCPUs (AMD EPYC).", "a stretch of the search for the lowest path, which is many r²SCAN relaxations and elastic bands, in our DFT code (129 atoms): 53 s on one H100."]}